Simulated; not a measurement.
{"fragment": "F", "formula": "F", "covered_by": "F*, 16 in the cell, or 14.9 a nm²", "face": "RuAl(100)", "about": "Part of a network of reactions for the thermal atomic layer deposition of RuAl on itself. The slab was cut from the crystal at rev-vdW-DF2's lattice (a = 2.993 Å), and is 8.8 Å thick, with its lowest 57% of atoms held and Al outermost. In rev-vdW-DF2 it had the lowest surface energy of 8 endings of 5 low-index faces that aren't polar, each in its smallest cell, at chemical potentials midway between those of the film's equilibria with its two neighbouring solids. In rev-vdW-DF2's tests of this slab with Cl, CO and an adatom, a finer k-mesh than the energies' moved an energy of adsorption by up to 0.02 eV (0.9%), a wider cell (where the site was the same) by 0.02 eV (0.9%), and more held layers by 0.02 eV (1.2%), where the percentages are of those energies' mean size.", "method": "Plane-wave PAW DFT in our DFT code. rev-vdW-DF2 made the structures and vibrations, from starts that learned potentials proposed, and r²SCAN+rVV10, optB88-vdW and RPBE are single points on those structures. optB88-vdW is close kin to rev-vdW-DF2, so their agreement shows little. RPBE has no dispersion, so it binds large fragments too weakly, to the slab and to each other. A star marks what is adsorbed. Energies are electronic, with no zero-point energy unless they say so. PET-MAD ran with D3 dispersion. The slab is Al48Ru36, with its lowest 48 atoms held, in a cell of 1.07 nm² by 25 Å, with a dipole correction. Its k-mesh is 2×2 shifted for structures and 3×3 for energies, which are extrapolated from a Gaussian smearing of 0.2 eV. Each energy had a search for lower electronic states. rev-vdW-DF2's also tested for a magnet, and the other methods have spin only where it found one. In a bond or a structure the slab's atoms are marked (s) and the layer's (l), and z is from the slab's highest atom under the layer alone. Atoms count as bonded within 1.22 times the sum of their covalent radii plus 0.1 Å, and hollows of different stacking aren't told apart. Wavenumbers are with the slab held still, so by the reduced mass the stretch of a bond to one of its atoms is too low, by up to about half where that atom is much the lighter. The layer is held still too, so the stretch of a heavy atom's bond to one of its light atoms can be several times too low. The layer's copies are spectators, and whatever the equation names is added to them. Every structure has that same count, which stay whole on the slab but are arranged anew, and its energy is taken against the layer alone, as its own search arranged it, which needn't be the lowest way. What is added can squeeze the spectators into the rest of a small cell, which can cost more than on a wide face at this coverage. Only a metal atom that is added, bare or in a complex, may bond to spectators, and not if one of its ligands is their like. Any other bond to one counts as another species, and so as another step. Whether such a layer would form, or last at a process's temperature, isn't tested here.", "the_layer_alone_in_rev-vdW-DF2": {"copies_by_their_bonds": {"F to 2 Al": 15, "F to 1 Al": 1}, "it_rebuilds_the_face": "It moves atoms of the slab by up to about 1.0 Å."}, "known_errors": ["Against 9 binding energies of H, O and small molecules on Ru, Rh and Ir, derived from measurements, the mean absolute error was 0.33 eV (29% of the mean size) in rev-vdW-DF2, 0.49 (43%) in r²SCAN+rVV10, 0.33 (29%) in optB88-vdW and 0.29 (25%) in RPBE. In rev-vdW-DF2, all of them were too strong. RPBE's error is mostly that of NH₃ and two alkanes, which it binds too weakly or not at all. In rev-vdW-DF2, 7 differences between them of over 0.2 eV (0.61 on average) were 25% off, and 100% had the right sign. So rev-vdW-DF2 missed our pass mark (0.2 eV and 25%, with differences under 50% off and 85% right in sign). Trends between faces are barely tested. No measured case had a halogen, a precursor or a large ligand, or was on Mo or a compound.", "That check is of clean faces. Among spectators only two values were checked, water's binding among O on Ru and CO's barrier to burning among O on Rh (with 0.44 of a layer, against the measured 0.5), and the mean absolute error was 0.18 eV (20% of the mean size) in rev-vdW-DF2, 0.33 (37%) in r²SCAN+rVV10, 0.18 (21%) in optB88-vdW and 0.27 (30%) in RPBE. These are too few for a pass.", "A lower arrangement may exist. A fragment that is no step's reactant has seldom had such a start.", "Of 161 random states and tops on covered faces, a search twice as long from another seed found one lower by over 0.1 eV for 29 (18%), by 1.12 eV at most, and only a higher one for 25. It found one for 1 of the 2 that had none.", "In 14 random cases with no spin in the narrower cells, VASP's r²SCAN+rVV10 gave the saddles' heights over their two ends within 0.008 eV of this program's on average (1.0% of their mean size), and 0.04 eV at worst."], "search": "The learned potential PET-MAD relaxed 124 starts, and then 64 changes to the lowest. Some were set aside, as one of the slab's atoms left its site (7 starts). Another learned potential relaxed the lowest again. DFT relaxed 3 of the proposed structures.", "reaction": "F(g) → F*", "its_energy_eV": {"covered": {"rev-vdW-DF2": -4.8, "r²SCAN+rVV10": -4.74, "optB88-vdW": -4.84, "RPBE": -3.95, "range": "0.89 eV, 19% of their mean size (0.10 eV without RPBE)", "signs": "agree"}, "clean": {"rev-vdW-DF2": -5.93, "r²SCAN+rVV10": -5.72, "optB88-vdW": -5.96, "RPBE": -5.56}}, "rise_from_the_clean_face_eV": {"rev-vdW-DF2": 1.13, "r²SCAN+rVV10": 0.98, "optB88-vdW": 1.13, "RPBE": 1.61, "range": "0.63 eV, 52% of their mean size (0.15 eV without RPBE)", "signs": "agree"}, "in_rev-vdW-DF2": {"bonded": "F to 2 Al", "bonded_on_the_clean_face": "F to 1 Al", "bonds_to_the_slab_Å": {"F1–Al(s)": [1.86, 1.86]}, "bader_charge_e": -0.91, "work_function_eV": {"the_layer_alone": 6.12, "with_it": 5.91}, "wavenumbers_cm-1": "247 359 386", "to_the_nearest_spectators_Å": ["F1–F(l) 2.55", "F1–F(l) 2.55", "F1–F(l) 2.65"], "structure_Å": "F1 0.00 0.00 0.59; Al(s) -0.90 1.23 -0.47; Al(s) 1.49 -0.36 -0.46; F(l) 2.36 0.96 0.52; F(l) -0.02 2.55 0.52; F(l) -1.46 -2.20 0.43"}, "notes_on_the_results": {"doubts": ["F*, with the layer, moves an atom of the slab by about 0.96 Å, so it doesn't simply lie on the face as that was cut."]}, "run_times": ["a search for a fragment's layers with the learned potential PET-MAD (109 atoms): 2,915 s on 16 vCPUs (AMD EPYC).", "anneals by molecular dynamics, and relaxations with a learned potential, and not DFT (100 atoms): 97 s on one shared H100.", "relaxations with a learned potential, and not DFT, 2 runs (100 to 101 atoms): 1 s each on one shared H100.", "rev-vdW-DF2 relaxation of a slab in our DFT code, 8 runs (100 to 101 atoms): 59 to 186 s each on 16 vCPUs (AMD EPYC, Intel Xeon).", "rev-vdW-DF2 single point on a slab in our DFT code, with a search for lower electronic states, 3 runs (100 to 101 atoms): 19 to 584 s each on 16 vCPUs (AMD EPYC, Intel Xeon).", "a search for a fragment's poses with the learned potential PET-MAD (85 atoms): 49 s on 16 vCPUs (Intel Xeon).", "a search for a fragment's poses among spectators with the learned potential PET-MAD (101 atoms): 471 s on 16 vCPUs (AMD EPYC).", "r²SCAN+rVV10 single point on a slab in our DFT code, with a search for lower electronic states, 2 runs (100 to 101 atoms): 194 to 296 s each on 16 vCPUs (Intel Xeon).", "optB88-vdW single point on a slab in our DFT code, with a search for lower electronic states, 2 runs (100 to 101 atoms): 57 to 127 s each on 16 vCPUs (AMD EPYC, Intel Xeon).", "RPBE single point on a slab in our DFT code, with a search for lower electronic states, 2 runs (100 to 101 atoms): 34 to 55 s each on 16 vCPUs (AMD EPYC).", "rev-vdW-DF2 force constants of an adsorbate by finite differences in our DFT code (101 atoms): 71 s on 16 vCPUs (AMD EPYC)."]}